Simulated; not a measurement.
{"formula": "SrRh2Ga9", "space_group": "P6/mmm", "property": "electric field gradients and quadrupole couplings", "method": {"name": "r²SCAN", "program": "dft", "known_error": "In our tests on 74 crystals, 83 quadrupole couplings of various elements lay typically 10% from the measured ones, and within 25% four times in five, though small ones can be far off."}, "notes": ["The gradients are for atoms at rest. Vzz is the tensor's principal value of largest size. A coupling is the size of eQVzz/h, for the isotope's tabulated quadrupole moment Q (Stone, IAEA, INDC(NDS)-0833, 2021). A site's number counts its element's sites in the structure's order."], "caution": "Some of these results are doubtful; see the notes after them.", "values": {"sites": {"Sr": {"Vzz_1e21_V_per_m2": -0.91, "asymmetry": 0.0, "isotope": "87Sr", "quadrupole_coupling_size_MHz": 6.72, "highest_NQR_line_MHz": 1.12}, "Rh": {"Vzz_1e21_V_per_m2": -1.22, "asymmetry": 0.0}, "Ga1": {"Vzz_1e21_V_per_m2": -18.7, "asymmetry": 0.31, "Vzz_axis": "at right angles to c (towards a neighbouring Rh)", "isotope": "69Ga", "quadrupole_coupling_size_MHz": 77.2, "highest_NQR_line_MHz": 39.2}, "Ga2": {"Vzz_1e21_V_per_m2": 2.07, "asymmetry": 0.03, "Vzz_axis": "at right angles to c", "isotope": "69Ga", "quadrupole_coupling_size_MHz": 8.54, "highest_NQR_line_MHz": 4.27}}}, "structure": {"cell": {"a": 8.088, "c": 3.912}, "sites": [["Sr", "1a", 0, 0, 0], ["Rh", "2c", "1/3", "2/3", 0], ["Ga", "3f", 0.5, 0, 0], ["Ga", "6m", 0.2039, 0.4078, 0.5]], "relaxed_in": "r²SCAN", "starting_structure": "a calculated one from the Alexandria database"}, "ground_state": {"method": "r²SCAN", "program": "dft", "energy_above_hull_meV_per_atom": 37, "magnetic_order": "none"}, "notes_on_the_results": {"notes": ["By Löwdin's projections, Ga1's p orbital along the axis of Vzz holds 0.83 electrons, and the two across it 0.58 each on average; Ga2's p orbital along the axis of Vzz holds 0.66 electrons, and the two across it 0.71 each on average. These counts move charge from anions to cations, so they compare only between sites with like neighbours, and to about 0.03 electron. In our tests such counts followed large changes of a gradient, but not always those of about 10%.", "At Sr and Rh, a coarser mesh of k-points may change the gradient by up to a quarter, or by 0.04 × 10²¹ V/m² where it is small."]}, "run_times": {"this_property": ["r²SCAN single point with electric field gradients (12 atoms, 1,024 k-points): 15 s on 16 vCPUs (AMD EPYC).", "r²SCAN single point with electric field gradients (12 atoms, 468 k-points): 27 s on 4 vCPUs (AMD EPYC).", "r²SCAN single point (12 atoms, 468 k-points): 38 s on 4 vCPUs (AMD EPYC).", "Together these used 8.3 vCPU-minutes."]}}